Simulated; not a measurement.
{"formula": "InNpSnCl6", "space_group": "P-31c", "property": "relaxed structure and formation energy", "method": {"name": "r²SCAN+U (U = 1 eV on Np)", "program": "dft", "known_error": "On 18 oxides and halides of Np and Pu in our tests, each left out of the fit of its elements' energies, it missed measured formation enthalpies by 0.04 eV per atom on average, but, partly against estimated enthalpies, it put some halides 0.05 to 0.27 too low."}, "notes": ["A learned potential took the relaxation's first steps, and DFT finished it. No distortion of lower symmetry was looked for, except any that an order of spins or orbitals brings, so the crystal may be unstable against one.", "The values with spin–orbit coupling rest on a further run, with no atom moved and the spins started along c. All the others leave it out.", "The hull is built from a list of measured and predicted phases of these elements, in the same method. Most of those were relaxed by a learned potential and then loosely by DFT, which in a few left the potential's cell as it was.", "The energies of the metals with a U, and of O₂, F₂ and Cl₂, each have a shift that is fitted to measured formation enthalpies.", "In our tests on halides, partly against estimated enthalpies, the method favoured trivalent Np too much, by up to 0.25 eV per atom, which bears on the energy above the hull.", "Our list of phases has no other structure of this formula, so none was compared.", "The moments on neptunium are the spins alone, without the orbital moment, which opposes the spin and is usually as large or larger. The real moments on neptunium, and their order, may be quite different, or they may vanish.", "Neptunium has no stable isotope, so this crystal is radioactive.", "The formation energy isn't corrected for spin–orbit coupling.", "In our tests on NpO₂ and PuO₂, the gap in r²SCAN+U was 0.9 to 1.4 eV too narrow (against the measured gaps in McCleskey et al., J. Appl. Phys. 113, 013515, 2013).", "r²SCAN+U can choose the wrong magnetic order, or give one to a crystal that really has none."], "caution": "Some of these results are doubtful; see the notes after them.", "values": {"formation_energy_eV_per_atom": -1.617, "energy_above_hull_meV_per_atom": 91, "band_gap_eV": 2.63, "gap_is_direct": false, "least_direct_gap_eV": 2.69, "density_g_per_cm3": 3.68, "volume_Å3_per_atom": 34.22, "magnetic_order": "ferromagnetic", "kind_of_order_is_decided_in_this_method": false, "net_moment_μB_per_formula_unit": 4.0, "band_gap_with_spin_orbit_eV": 2.57, "dimensions_of_bonding": 3, "is_polar": false, "nearest_neighbours_Å": {"Np–Cl": 2.77, "Sn–Cl": 2.84, "In–Cl": 3.2}, "neighbours": {"In": "6 Cl at 3.20 Å [InCl₆ octahedron, angles 87 to 93°]", "Np": "6 Cl at 2.77 Å [NpCl₆ octahedron, angles 82 to 93°]", "Sn": "6 Cl at 2.84 Å [SnCl₆ octahedron, angles 79 to 95°]", "Cl": "1 Np at 2.77 Å, 1 Sn at 2.84 Å and 1 In at 3.20 Å"}, "lowest_mixture_of_other_formulas": [{"formula": "InCl3", "space_group": "C2/m", "share_of_atoms": 0.444, "formation_energy_eV_per_atom": -1.381, "structure_is_by_analogy": true}, {"formula": "NpCl3", "space_group": "P6_3/m", "share_of_atoms": 0.444, "formation_energy_eV_per_atom": -2.461, "structure_is_from": "the Materials Project"}, {"formula": "Sn", "share_of_atoms": 0.111}], "energy_above_that_mixture_meV_per_atom": 91}, "structure": {"cell": {"a": 7.415, "c": 12.934}, "sites": [["In", "2b", 0, 0, 0], ["Np", "2c", "1/3", "2/3", 0.25], ["Sn", "2d", "2/3", "1/3", 0.25], ["Cl", "12i", 0.0077, 0.3667, 0.1339]], "relaxed_in": "r²SCAN+U (U = 1 eV on Np)", "before_relaxation": {"source": "a calculated one from the Alexandria database", "space_group": "P-31c", "cell": {"a": 7.389, "c": 13.369}, "sites": [["In", "2b", 0, 0, 0], ["Np", "2c", "1/3", "2/3", 0.25], ["Sn", "2d", "2/3", "1/3", 0.25], ["Cl", "12i", 0.0126, 0.3702, 0.1363]]}}, "notes_on_the_results": {"notes": ["Through its 6 Cl, In shares corners with 6 Np and 6 Sn. Through its 6 Cl, Np shares edges with 3 Sn, and corners with 6 In. Through its 6 Cl, Sn shares edges with 3 Np, and corners with 6 In.", "The formation energy is relative to tetragonal In, Np's fitted energy, grey Sn and Cl₂'s fitted energy.", "The magnetic order is undecided, since the lowest states are too close to rank with confidence. The spins lie 7.4 Å or more apart and hardly couple, so they would be paramagnetic at all but the lowest temperatures.", "The gap depends on the order: in r²SCAN+U and on the same k-points, another state, with opposed spins and no net moment, has a gap that is 0.12 eV wider.", "Occupations of the f shells' natural orbitals, out of 1 for each spin, with U = 1 eV on Np: Np, majority 1.00 × 4, 0.04, 0.02 × 2 and minority 0.04, 0.03 × 2, 0.01 × 3, 0.00. These 5f orbitals are found without spin–orbit coupling, which would mix them, so the real states are combinations of them.", "The electrons with a U may settle in several states, and this is the lowest that a search found in this cell.", "The band gap is indirect, from Γ to a point near k = (0.67, −0.33, 0.33). Both edges of the gap belong to the majority spin. The least direct gap within one spin lies at Γ. Here k is in the reciprocal axes of the conventional cell."]}, "run_times": {"relaxation_and_ground_state": ["The learned potential PET-OMat, first guess at the structure, which DFT may not use (18 atoms): 7 s on 4 vCPUs (Intel Xeon).", "r²SCAN+U single point, 7 runs (18 atoms, spin-polarised): from 48 s (12 k-points, light settings) to 4.3 min (32 k-points) on 4 vCPUs (Intel Xeon), summing to 12 min.", "r²SCAN+U single point, 4 runs (36 atoms, spin-polarised, light settings): from 24 s (9 k-points) to 72 s (16 k-points) on 16 vCPUs (Intel Xeon), summing to 3.9 min.", "r²SCAN+U search for the lowest filling of the orbitals, 2 runs (18 atoms, 2×2×2 k-mesh, spin-polarised, light settings): 50 to 95 s each on 4 vCPUs (Intel Xeon).", "r²SCAN+U relaxation, 3 runs (18 atoms, spin-polarised): from 60 s (75 k-points, 2 steps) to 3.8 min (32 k-points, 9 steps) on 16 vCPUs (Intel Xeon), summing to 6.4 min.", "r²SCAN+U single point with band energies, 3 runs (18 atoms, spin-polarised): from 28 s (12 k-points, bands at 13 k-points) to 53 s (75 k-points, bands at 25 k-points) on 16 vCPUs (Intel Xeon), summing to 1.9 min.", "r²SCAN+U+SOC single point with band energies (18 atoms, 12 k-points, bands at 13 k-points): 4.2 min on 16 vCPUs (Intel Xeon).", "Together these used 5.3 vCPU-hours."]}}